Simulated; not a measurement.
{"formula": "NiPt2Cu5", "space_group": "Pbam", "property": "magnetic ground state among collinear orders", "method": {"name": "r²SCAN", "program": "dft", "known_error": "On metals of V to Ni other than oxides and halides in our tests, it told rightly whether a magnet has a net moment or is an antiferromagnet in 82 of 96, made strong magnets' net moments 14% too large on average, and gave moments to 13 of 22 that have no magnetic order. Its competing phases and elements may have used any of our builds. Put on one zero, their energies agreed within 0.13 meV per atom in nine of ten, but about one magnetic run in fifty ended in another state."}, "notes": ["The moments are spins alone, and a site's is that within a sphere whose radius is about 0.4 of its atom's shortest bond.", "The values with spin–orbit coupling rest on a further run, with no atom moved and the spins started along c. All the others leave it out.", "Moments that are too large can reverse the polarisation's sign, as they do in iron.", "In our tests r²SCAN made most magnetic metals' net moments too large, a few by over half. A weak moment can be several times too large, and even a large one may not be real."], "caution": "Some of these results are doubtful; see the notes after them.", "values": {"magnetic_order": "ferromagnetic", "kind_of_order_is_decided_in_this_method": false, "net_moment_μB_per_formula_unit": 0.8, "magnetisation_T": 0.094, "site_moments_μB": {"Ni": 0.65, "Pt": 0.06}, "spin_polarisation_at_fermi_level_percent": -19, "with_spin_orbit": {"sizes_of_spin_moments_μB": {"Ni": 0.67}, "net_spin_moment_μB_per_formula_unit": 0.84}, "without_it_on_the_same_k_points": {"sizes_of_spin_moments_μB": {"Ni": 0.72}, "net_spin_moment_μB_per_formula_unit": 0.9}, "list_of_orders": [{"order": "parallel spins", "energy_meV_per_magnetic_atom": 0}, {"order": "spins opposed in none of the Ni–Ni pairs at 3.67 Å, all at 5.20 Å and half at 5.82 Å", "energy_meV_per_magnetic_atom": 1.7}, {"order": "spins opposed in half of the Ni–Ni pairs at 3.67 Å, none at 5.20 Å and none at 5.82 Å", "energy_meV_per_magnetic_atom": 5.1}, {"order": "spins opposed in none of the Ni–Ni pairs at 3.67 Å, none at 5.20 Å and all at 5.82 Å", "energy_meV_per_magnetic_atom": 6.9}, {"order": "spins opposed in all of the Ni–Ni pairs at 3.67 Å, none at 5.20 Å and all at 5.82 Å", "energy_meV_per_magnetic_atom": 18.6}]}, "structure": {"cell": {"a": 5.198, "b": 10.409, "c": 3.667}, "sites": [["Ni", "2a", 0, 0, 0], ["Pt", "4h", 0.2474, 0.124, 0.5], ["Cu", "2c", 0, 0.5, 0], ["Cu", "4g", 0.0012, 0.7512, 0], ["Cu", "4h", 0.2484, 0.3747, 0.5]], "relaxed_in": "r²SCAN", "starting_structure": "a calculated one from the Alexandria database"}, "ground_state": {"method": "r²SCAN", "program": "dft", "energy_above_hull_meV_per_atom": 28}, "notes_on_the_results": {"notes": ["By their coarse meshes of k-points, the list's energies can be several meV off.", "The polarisation is averaged over about 0.1 eV, and is negative since it favours the minority spin.", "The magnetic order is undecided, since the lowest states are too close to rank with confidence. One of them has opposed spins and no net moment, and the values are for another.", "This is the lowest state found from ten collinear starts. The list's distances and energies, per Ni, are from rougher runs with fewer k-points, on the structure relaxed from parallel spins. With the two compared states relaxed and with the full k-points, the best other state lies 0.1 meV per Ni higher. The list leaves out further states, from +14.7 up."]}}